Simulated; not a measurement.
{"formula": "RbCr3O8", "space_group": "C2/m", "property": "band gap and magnetic moments under pressure", "method": {"name": "r²SCAN+U (U = 1 eV on Cr), from cells of slightly less and more volume with the shape and atoms relaxed, at 0 K", "program": "dft", "known_error": "In our tests of r²SCAN on nine mostly stiff crystals without moments, the gap's dE/d ln V was on average 1.0 eV from the measured one and its dE/dP 7 meV per GPa, though a soft crystal's error per GPa can be many times that, and those tests say nothing of a magnet's slopes."}, "notes": ["The remaining notes are on the crystal's structure and ground state.", "In our tests on oxides, the gap in r²SCAN with a U missed measured ones by 0.5 eV on average, and was about as often too wide as too narrow.", "r²SCAN+U can choose the wrong magnetic order, or give one to a crystal that really has none."], "caution": "Some of these results are doubtful; see the notes after them.", "values": {"gap_slope_with_pressure_meV_per_GPa": 19.2, "gap_slope_with_log_volume_eV": -0.48, "least_direct_gap_slope_with_log_volume_eV": 0.16, "log_moment_slope_with_log_volume": -0.05, "hydrostatic_bulk_modulus_GPa": 25.0}, "structure": {"cell": {"a": 8.614, "b": 5.451, "c": 8.017, "beta": 95.83}, "sites": [["Rb", "2a", 0, 0, 0], ["Cr", "2c", 0, 0, 0.5], ["Cr", "4i", 0.3754, 0, 0.6953], ["O", "4i", 0.2248, 0, 0.5534], ["O", "4i", 0.323, 0, 0.8809], ["O", "8j", 0.0176, 0.2496, 0.3273]], "relaxed_in": "r²SCAN+U (U = 1 eV on Cr)", "starting_structure": "a calculated one from the Materials Project"}, "ground_state": {"method": "r²SCAN+U", "program": "dft", "energy_above_hull_meV_per_atom": 0, "band_gap_eV": 1.92, "magnetic_order": "antiferromagnetic"}, "notes_on_the_results": {"notes": ["With 2% less and more volume (steps of 0.02 in ln V), and the shape and atoms relaxed, in the same magnetic order, the pressure changes by +0.51 and −0.49 GPa, which is a bulk modulus of 25.0 GPa. Each 1% of volume changes a by 0.51%, b by 0.00% and c by 0.45%, and the angles too.", "The r²SCAN+U gap changes by +10 meV when squeezed and by −9 meV when stretched, so dE/d ln V is −0.48 eV and dE/dP is 19.2 meV per GPa.", "The least direct gap changes by −3 meV when squeezed and by +3 meV when stretched, so its dE/d ln V is 0.16 eV and its dE/dP is −6.3 meV per GPa.", "The integral of the spin density's size, which is 0.27 μB per atom, changes by +0.09% when squeezed and by −0.10% when stretched, so d ln m/d ln V is −0.05.", "A slope of under 1 eV in the volume is within the method's error, so even its sign is unsure."]}, "run_times": {"this_property": ["r²SCAN+U relaxation in a fixed cell, 9 runs (24 atoms, 112 k-points, spin-polarised): from 43 s (3 steps) to 67 s (5 steps) on 16 vCPUs (AMD EPYC), summing to 8.4 min.", "r²SCAN+U single point with band energies, 3 runs (24 atoms, 112 k-points, bands at 68 k-points, spin-polarised): 30 to 43 s each on 16 vCPUs (AMD EPYC), summing to 1.8 min.", "Together these used 2.7 vCPU-hours."]}}